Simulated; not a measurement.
{"film": "amorphous In–Ga–Zn oxide (In:Ga:Zn = 2:1:1)", "defect": "one added H", "method": "Plane-wave PAW DFT in VASP 6.6.1, with the potentials In_d, Ga_d_GW, Zn, O and H, at 450 eV, in a periodic amorphous cell of about 72 metal atoms, made self-consistent at the one k-point (¼, ¼, ¼). Each run begins with a rough one in PBEsol, which in a charged cell gives a BRMIX warning, as it starts from neutral atoms. Every run is a single point at a structure that r²SCAN relaxed in our DFT code, in a cell that a learned potential had quenched. A defect's structure is a minimum from a search about one site. It needn't be the lowest there, nor its charge the stable one. The cell has one defect for about 100 O, and a uniform background cancels any charge. Its O are matched to the perfect film's by the least movement, which also names any vacant site, and a distance from the defect is from the nearest of that site and its H. r²SCAN and LAK are meta-GGAs, and HSE06 is a screened hybrid. A quadrupole coupling, as NMR sees it, is C_Q = eQV_zz/h, where V_zz is the largest principal value in size of the electric field gradient at the nucleus, with the atoms at rest and no spin. η is that tensor's asymmetry, from 0 to 1, and near 1 the sign of C_Q means little. Q is 2.85783 for ²H, −25.58 for ¹⁷O, 772 for ¹¹⁵In, 107 for ⁷¹Ga and 122 for ⁶⁷Zn, in mb (Pyykkö, Mol. Phys. 116, 1328, 2018), the last good to 8%. The cores are frozen, so their polarisation is left out. The atoms described are any H, any hydroxyl's O, the nearest metal to any H on metal and, where electrons are trapped, the nearby metal or pair of metals whose spheres gain most s electrons in r²SCAN. Beside an H, those must also match the metals that hold the electrons in our DFT code. If that leaves no O or no metal, the most changed one is added, which is that within 4 Å whose 1s level the defect moves most, up or down. In, Ga and Zn count as bonded to O within 2.65, 2.35 and 2.5 Å, and to H within 2.45, 2.2 and 2.25, and H to O within 1.3.", "film's_making": "The film is modelled by 8 cubic, periodic and stoichiometric cells of 171 atoms, with no surface and no hydrogen of their own. A learned potential cooled each from a melt, at 10 K/ps from 1,900 to 700 K, at no pressure. r²SCAN relaxed the cells to zero pressure, though a cube keeps a shear stress of about 1 GPa, and aged them: it put a vacancy (neutral, and +2) or a proton at each O, or a hydride beside each metal atom, relaxed, undid that and relaxed again, and kept any form that was over 0.04 eV lower with no O–O or metal–metal bond. A wider search can still find lower ones. A sputtered or ALD film isn't made so, and its structure may differ.", "known_errors": "Against PySCF's r²SCAN with all electrons in 11 small molecules, the gradients at In, Ga and Zn were on average 10 to 12% too small with the usual potentials, and 2 to 4% with semicore ones, which free the next s and p shells. With either they were about 4% too small at O, and 3% too large at H. In four cells of amorphous InGaZnO₄, semicore potentials raised In's by 10%, Ga's by 9% and Zn's by 4%. No value here is corrected for that. In five defects' cells with the usual potentials, a cutoff of 600 eV or four k-points moved an element's in r²SCAN by under 1% on average. No larger cell was tried, and no second code has repeated a film.", "lab_check": "Against seven measured couplings of Zn, Ga and O in crystalline oxides and hydroxides, r²SCAN's median miss was 20%, which misses our bar of 15%, LAK's 20% and HSE06's 18%. r²SCAN's were 20 to 26% too small at three Ga, 43% at the one Zn, and up to 17% too large at three O. With semicore potentials, which we tried afterwards, its median miss was 18%. We found none at In or H, or in a film.", "series": "Quadrupole couplings: added H atoms in amorphous In–Ga–Zn oxide (In:Ga:Zn = 2:1:1)", "cell": {"name": "cell 6, site 108", "atoms_with_no_defect": "In36 Ga18 Zn18 O99", "side_Å": 13.0, "film's_density_g/cm³": 6.1}, "charge": "−1", "hydrogen_is": "a hydroxyl", "atoms_within_4_Å_of_the_defect_or_described_below,_by_their_numbers_in_this_cell,_xyz_in_Å": "H 171: 0.00 0.00 0.00; O 111: 0.97 0.05 0.15; O 81: -1.67 -0.16 0.18; Zn 69: 1.98 -0.46 -1.49; O 129: 0.48 0.42 -2.45; Zn 66: 1.74 -0.31 1.86; In 15: -1.24 0.42 2.25; In 32: -1.68 -2.22 0.08; Ga 43: -1.35 0.00 -2.44; O 98: 0.69 1.01 2.85; O 108: -2.16 2.07 1.25; O 153: -1.87 -1.74 -2.06; O 135: 1.20 3.07 -0.03; O 166: 1.81 -2.34 -1.51; Ga 41: -3.11 1.18 -0.15; O 142: -1.29 -1.79 2.51; In 3: 1.37 2.28 -2.04; O 103: -2.44 1.37 -1.94; Zn 54: -0.70 3.36 0.53; O 79: -0.08 -3.46 0.42; O 86: 1.92 -2.26 1.91; Zn 56: 1.51 2.69 2.02; Ga 44: 2.40 -2.90 0.17; O 115: 3.48 0.49 1.55; In 35: 3.85 1.17 -0.53", "about_this_form": ["Its H is bonded as at charge +1, and metals nearby trap the two further electrons. Except in Ga-rich films with no In, such forms nearly always lie over their site's form at +1 in HSE06, even with the Fermi level at the conduction edge.", "The film doesn't go back once this defect is undone, so its changes include a lasting rearrangement."], "nuclei": [{"nucleus": "²H of atom 171", "is": "a hydroxyl's H", "neighbours_(and_how_many_O_each_metal_has)": "nearest O at 0.979 and 1.69 Å; its O has Zn at 1.91 Å (4 O), Zn at 2.00 Å (3 O)", "C_Q_MHz": {"r²SCAN": 0.238, "LAK": 0.236, "HSE06": 0.239}, "η": {"r²SCAN": 0.08, "LAK": 0.08, "HSE06": 0.08}}, {"nucleus": "¹⁷O of atom 111", "is": "a hydroxyl's O", "neighbours_(and_how_many_O_each_metal_has)": "Zn at 1.91 Å (4 O), Zn at 2.00 Å (3 O); H at 0.979 Å", "from_the_defect_Å": 0.98, "in_the_perfect_film": "Zn at 1.86 Å (4 O), In at 2.02 Å (5 O), In at 2.12 Å (6 O)", "moved_from_there_Å": 3.1, "in_the_perfect_film_in_r²SCAN": {"C_Q_MHz": 3.1, "η": 0.29}, "C_Q_MHz": {"r²SCAN": -5.87, "LAK": -6.09, "HSE06": -5.98}, "η": {"r²SCAN": 0.68, "LAK": 0.58, "HSE06": 0.7}}, {"nucleus": "¹¹⁵In of atom 35", "is": "a metal with a share of the trapped electrons", "neighbours": "O at 2.11, 2.12 and 2.21 Å; nearest metal Zn at 2.66 Å", "from_the_defect_Å": 4.05, "in_the_perfect_film": "O at 2.02, 2.11, 2.11, 2.13 and 2.23 Å; nearest metal Ga at 3.00 Å", "moved_from_there_Å": 0.65, "s_electrons_gained_in_r²SCAN": 0.15, "in_the_perfect_film_in_r²SCAN": {"C_Q_MHz": 272, "η": 0.65}, "C_Q_MHz": {"r²SCAN": 317, "LAK": 320, "HSE06": 333}, "η": {"r²SCAN": 0.9, "LAK": 0.96, "HSE06": 0.93}}], "other_atoms_within_4_Å": {"columns": "the atom (and its neighbours), its distance from the defect in Å, C_Q in MHz in the perfect film in r²SCAN, the same here in r²SCAN, LAK and HSE06, and η here in r²SCAN", "rows": ["O 81 (In2Ga) 1.69 3.94 2.61 2.41 2.80 0.59", "Zn 69 (3 O, was 4 O) 2.53 -36.8 -19.2 -19.4 -20.2 0.30", "O 129 (InGa2Zn) 2.53 3.59 3.71 3.58 3.80 0.94", "Zn 66 (4 O) 2.56 36.0 -9.5 -9.7 -10.0 0.97", "In 15 (5 O) 2.61 -167 -147 -146 -156 0.05", "In 32 (5 O) 2.79 243 252 250 264 0.70", "Ga 43 (4 O) 2.79 15.7 25.8 25.9 26.7 0.40", "O 98 (InZn3) 3.10 -1.59 -1.46 1.35 -1.64 0.93", "O 108 (InGaZn2) 3.24 2.57 -2.35 -2.32 -2.42 0.78", "O 153 (In2GaZn) 3.28 -1.45 -2.03 -1.94 -2.15 0.23", "O 135 (InZn3) 3.29 -1.78 -2.20 -2.05 -2.32 0.39", "O 166 (GaZn2) 3.32 3.98 3.98 3.73 4.14 0.77", "Ga 41 (5 O) 3.33 23.8 14.0 14.1 14.5 0.82", "O 142 (In4) 3.34 -3.11 2.93 -2.67 3.18 0.97", "In 3 (4 O, was 6 O) 3.35 -221 -143 -141 -150 0.55", "O 103 (InGa2) 3.40 5.45 5.76 5.41 5.98 0.42", "Zn 54 (4 O) 3.47 26.7 -27.2 -27.6 -28.4 0.98", "O 79 (In3) 3.48 4.54 4.91 4.61 5.15 0.40", "O 86 (InGaZn2) 3.53 4.59 4.33 4.11 4.47 0.77", "Zn 56 (4 O) 3.68 13.3 -14.6 -14.9 -15.3 0.78", "Ga 44 (4 O) 3.77 -11.9 11.5 11.5 11.9 0.79", "O 115 (In3Zn) 3.84 -1.55 -1.39 -1.36 -1.42 0.31"]}, "run_times": ["r²SCAN ground state, with core levels and field gradients, in VASP, 2 runs (171 to 172 atoms): 640 to 719 s each on 16 vCPUs (AMD EPYC).", "LAK ground state, with core levels and field gradients, in VASP (172 atoms): 707 s on 16 vCPUs (AMD EPYC).", "HSE06 ground state, with core levels and field gradients, in VASP (172 atoms): 2,521 s on 16 vCPUs (AMD EPYC)."]}